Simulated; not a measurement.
{"formula": "Sr2AuAs", "space_group": "R-3m", "property": "band gap", "method": {"name": "HSE06, without phonons or spin–orbit coupling, but for the values that name the coupling", "program": "dft", "known_error": "In our tests on 27 semiconductors to which it gave under 1 eV, HSE06 missed the measured gap by 0.2 eV on average."}, "notes": ["The change that spin–orbit coupling makes to the gap is from HSE06 made self-consistent with it.", "In our tests on 16 gaps under 4 eV, HSE06 with the coupling was 0.2 eV narrower than measured on average, and it can be 1 eV narrower in an ionic crystal.", "Coordinates of k are in the reciprocal axes of the conventional cell."], "caution": "The crystal's structure or ground state is in some doubt; see the notes after the results.", "structure": {"cell": {"a": 4.623, "c": 20.52}, "sites": [["Sr", "6c", 0, 0, 0.2417], ["Au", "3a", 0, 0, 0], ["As", "3b", 0, 0, 0.5]], "relaxed_in": "r²SCAN+rVV10", "starting_structure": "a calculated one from the Alexandria database"}, "values": {"band_gap_eV": 0.49, "gap_type": "indirect", "valence_top_at": "zone-boundary point k = (0, 0, 1.5)", "conduction_bottom_at": "zone-boundary point k = (0.5, 0, 0.5)", "least_direct_gap_eV": 0.9, "least_direct_gap_at": "zone-boundary point k = (0.5, 0, 0.5)", "band_gap_with_spin_orbit_eV": 0.38, "least_direct_gap_with_spin_orbit_eV": 0.78}, "ground_state": {"method": "r²SCAN+rVV10", "program": "dft", "energy_above_hull_meV_per_atom": 107, "band_gap_eV": 0.37, "band_gap_with_spin_orbit_eV": 0.26, "magnetic_order": "none"}, "notes_on_the_results": {"notes": ["The remaining notes are on the crystal's structure and ground state.", "Another structure of this formula, one from the Materials Project in space group Fm-3m, lies 70 meV per atom below the crystal."]}, "run_times": {"this_property": ["HSE06 single point with band energies, 2 runs (4 atoms, bands at 2 k-points): 5 s (36 k-points) and 8 s (108 k-points) on 16 vCPUs (AMD EPYC).", "HSE06+SOC single point with band energies (4 atoms, 36 k-points, bands at 2 k-points): 63 s on 16 vCPUs (Intel Xeon).", "Together these used 20 vCPU-minutes."]}}